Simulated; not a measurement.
{"formula": "CrTi3S6", "space_group": "R-3", "property": "plasma frequency and Fermi velocity", "method": {"name": "r²SCAN", "program": "The DFT code and BoltzTraP2 26.3.1", "known_error": "In our tests on 28 metals, its plasma frequencies missed the measured ones by 13% in the median and were mostly too high, most of all in the magnets Fe and FeSn, at 1.7 and 2.6 times the measured."}, "notes": ["BoltzTraP2 interpolated the bands from 892 irreducible k-points. The sums over the Fermi surface are at 300 K, without spin–orbit coupling. The plasma frequency is Drude's, unscreened. All electrons are taken to have one mean free path λ, which isn't calculated. Correlations that make electrons heavier are left out.", "These are the figures of the magnetic order that is given, and can change much with that order.", "The remaining notes are on the crystal's structure and ground state.", "Without a U, r²SCAN can turn an insulating sulfide or selenide with moments into a metal, as r²SCAN did GaV₄S₈ in our tests, though most such metals had no gap in HSE06 either.", "r²SCAN can give a metal moments that are too large, or that the real one lacks, and can choose the wrong order."], "structure": {"cell": {"a": 5.916, "c": 17.529}, "sites": [["Cr", "3a", 0, 0, 0], ["Ti", "3b", 0, 0, 0.5], ["Ti", "6c", 0, 0, 0.172], ["S", "18f", 0.0029, 0.34, 0.751]], "relaxed_in": "r²SCAN", "starting_structure": "a calculated one from the Alexandria database"}, "values": {"plasma_frequency_eV": 2.14, "rms_fermi_velocity_1e5_m_per_s": 2.81, "resistivity_times_mean_free_path_1e-16_ohm_m2": 31.4, "lowest_plasma_frequency_eV": 1.1, "highest_plasma_frequency_eV": 2.51, "resistivity_times_mean_free_path_along_best_axis_1e-16_ohm_m2": 23.4, "resistivity_times_mean_free_path_along_worst_axis_1e-16_ohm_m2": 98.3}, "ground_state": {"method": "r²SCAN", "program": "dft", "energy_above_hull_meV_per_atom": 2, "magnetic_order": "antiferromagnetic"}, "notes_on_the_results": {"notes": ["The plasma frequency is 2.51 eV in the ab plane and 1.10 along c, with a root mean square of 2.14. On their own k-mesh, these sums have 0.39 states per eV and atom at the Fermi level.", "The resistivity times λ is 23.4 × 10⁻¹⁶ Ω m² in the ab plane and 98.3 along c, with a harmonic mean of 31.4."]}, "run_times": {"this_property": ["r²SCAN single point with band energies, 8 runs (20 atoms, 324 k-points, spin-polarised): from 25 s (bands at 46 k-points) to 93 s (bands at 346 k-points) on 16 vCPUs (AMD EPYC), summing to 9.7 min.", "BoltzTraP2, band interpolation and Boltzmann transport, 4 runs (20 atoms, 14 bands): from 4 s (46 irreducible k-points) to 7 s (892 irreducible k-points) on 4 vCPUs (AMD EPYC), summing to 21 s.", "Together these used 2.6 vCPU-hours."]}}